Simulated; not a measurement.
{"formula": "Np2I8Br", "space_group": "P1", "property": "a calculation that gave no result", "of": {"calculation": "a Mössbauer calculation", "settings": {"element": "Np"}}, "method": {"name": "a Mössbauer calculation, for the crystal as relaxed in r²SCAN+rVV10", "program": "dft"}, "notes": ["The remaining notes are on the crystal's structure and ground state.", "A partly filled 5f shell has several states in r²SCAN, and a calculation can end in one that is up to 0.1 eV per atom above the lowest, with another gap and another ranking of the magnetic orders. An order of the 5f electrons can distort a crystal far more here than it really does: in our tests it strained a cubic one by 3.5%.", "The ground state's moments on neptunium are the spins alone, without the orbital moments that spin–orbit coupling brings. The real moments on neptunium, and their order, may be quite different, or they may vanish.", "r²SCAN puts the filled 5f levels of neptunium too high and the empty ones too low, so the real gap may be much wider than r²SCAN's, as it was by 1.5 to 2 eV in our tests of three dioxides.", "r²SCAN+rVV10 can choose the wrong magnetic order, or give one to a crystal that really has none."], "structure": {"cell": {"a": 7.099, "b": 8.026, "c": 8.626, "alpha": 69.47, "beta": 78.36, "gamma": 81.31}, "sites": [["Np", "1a", 0, 0, 0], ["Np", "1a", 0.0056, 0.4146, 0.4301], ["I", "1a", 0.1489, 0.3685, 0.7601], ["I", "1a", 0.1947, 0.7602, 0.3241], ["I", "1a", 0.343, 0.8314, 0.8488], ["I", "1a", 0.4268, 0.2475, 0.391], ["I", "1a", 0.5833, 0.1758, 0.0377], ["I", "1a", 0.6596, 0.5808, 0.5814], ["I", "1a", 0.8017, 0.6642, 0.1058], ["I", "1a", 0.8574, 0.0478, 0.6682], ["Br", "1a", 0.0065, 0.214, 0.2115]], "relaxed_in": "r²SCAN+rVV10", "starting_structure": "a calculated one from the Alexandria database"}, "ground_state": {"method": "r²SCAN+rVV10", "program": "dft", "energy_above_hull_meV_per_atom": 111, "magnetic_order": "ferrimagnetic"}, "notes_on_the_results": {"notes": ["The electrons settled in another state when they were calculated again.", "The remaining notes are on the crystal's structure and ground state.", "The crystal's relaxation began in space group C2/m with 11 atoms in the primitive cell, and didn't keep that symmetry."]}, "run_times": {"this_calculation": ["r²SCAN+rVV10 single point with electric field gradients, 3 runs (22 atoms, 48 k-points, spin-polarised, 800 eV cutoff): 31 to 51 min each on 32 vCPUs (Intel Xeon), summing to 2.0 h."]}}